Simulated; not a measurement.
{"material": "A free film of rutile (P4₂/mnm) SnO2 with (101) faces, 3 layers of cations thick, at its crystal's own lattice, bare", "series": ["A free film of rutile (P4₂/mnm) SnO2 with (101) faces, at its crystal's own lattice, bare. What changes is the thickness.", "A free film of a compound in the phase rutile (P4₂/mnm) with (101) faces, 3 layers of cations thick, at its crystal's own lattice, bare. What changes is the compound."], "method": "Plane-wave PAW DFT in VASP 6.6.1, with static nuclei and a 600 eV cutoff, on a neutral periodic film of Sn6O12 with 14 Å of vacuum and a dipole correction. It was cut from the crystal's r²SCAN+rVV10 structure (indexed on a cell of 4.748, 4.748 and 3.201 Å at 90.0°, 90.0° and 90.0°), with a face of 4.748 × 5.726 Å at 90.0°. Energies are on a 2×3 k-mesh that is shifted off Γ. Levels are on a 4×4 one with Γ, which can miss a band's edge, and so are HSE06's energies, as differences from r²SCAN+rVV10's. One-shot HSE06 is HSE06's energy and levels on r²SCAN+rVV10's orbitals, without self-consistency. There is no vibrational energy, substrate or electrode. The learned potential PET-MAD, with an electrostatic term of ours, relaxed 178 arrangements of a face on 1 cut between the layers of cations, with the inside held, and then 10 whole films. It also relaxed 5 starts made from the forms that like films take at another thickness or strain, in a smaller cell or in a like compound. With steps from PET-MAD, r²SCAN+rVV10 relaxed 1 structure. No larger cell was searched, and no other phase unless this film or a like one fell into it. Every atom was free, with no symmetry. The other functionals' values are single points on that structure and on its crystal's. Quantum ESPRESSO's are from its version 7.5, on PseudoDojo's norm-conserving files at 90 Ry. By our own marks, a film keeps its phase if at most a twentieth of its middle layers' bonds break, as few are new, and as vectors they lie within 0.35 Å of the crystal's on average. A bond that moves by over 1.2 Å counts as broken.", "known_errors": ["r²SCAN+rVV10's bare surface energies, as means over Wulff shapes, against 17 measured on oxides, nearly all by calorimetry on powders: 28% off on average (our mark is 25%), and 7 are too large in size; the changes between them are 79% off (mark 50%), and 37 of 49 go the right way. This missed our marks. The measurements disagree too: monoclinic ZrO2 has 3.45 J/m² by its heat of solution (Radha et al., 2009), and 1.93 by that of adsorbing water (Drazin and Castro, 2015).", "r²SCAN+rVV10's shifts of the outer atoms, against 18 from diffraction on TiO2, Al2O3, MgO and ZnO: 64% off on average (our mark is 40%), and 12 are too large in size; 16 of 18 have the right sign. This missed our marks.", "The crystals' ionisation energies in HSE06, one-shot or self-consistent, against 9 from photoemission on oxides and GaN: 7% off on average (our mark is 10%), and 3 are too large in size; the changes between them are 71% off (mark 50%), and 24 of 27 go the right way. This missed our marks.", "A search with twice the effort, from another seed, found a lower form, by over 0.02 J/m², in 0 of 40 bare films that keep their phase. The largest gain was 0.00 J/m², or 0% of their mean surface energy.", "The records give the forms so found, but a film with no such start may have missed as much.", "In PBEsol, Quantum ESPRESSO's energies for each area differ from VASP's by 1.1% on average, in 82 of our bare films.", "On average over the 16 of our bare SnO2 films that had both, one-shot HSE06 differs from self-consistent HSE06 by 1.1% in the energy for each area, +0.05 eV (+0.6%) in the ionisation energy and +0.01 eV (+0.5%) in the gap."], "thickness_at_the_crystal's_density_nm": 0.8, "r²SCAN+rVV10_phase": "Of the 24 bonds that its middle has as cut, it has broken 0, and it has made 0 new. As vectors they lie 0.16 Å from the crystal's. The coordination there is 5.9. So it keeps its phase.", "energies": {"about": "The film's energy over that of its crystal, for the area of its two faces, so it's their mean.", "surface_energy_J_per_m2": {"r²SCAN+rVV10": 1.938, "r²SCAN": 1.735, "PBEsol": 1.571, "LDA": 1.811, "one-shot HSE06": 1.656, "HSE06": 1.639, "PBEsol in Quantum ESPRESSO": 1.573, "spread_as_percent_of_the_main_value": 19}, "the_compound's_usual_phase": "rutile (P4₂/mnm)", "the_film's_energy_over_that_phase's_crystal_meV_per_cation": {"r²SCAN+rVV10": 1096.1, "r²SCAN": 981.4, "PBEsol": 888.6, "LDA": 1024.3, "one-shot HSE06": 936.6, "HSE06": 926.8}}, "r²SCAN+rVV10_stress": {"about": "The film's stress beyond its crystal's, as the mean of its two faces. It's positive where a face would shrink, and x is along the cell's first axis.", "surface_stress_N_per_m": {"xx": 2.82, "yy": 3.15, "xy": 0.0}}, "levels_eV": {"the_top's_vacuum_over_the_bottom's": {"r²SCAN+rVV10": 0.0, "r²SCAN": 0.0, "PBEsol": 0.0, "LDA": 0.0, "HSE06": 0.0}, "about_the_edges": "Against the vacuum beside each face. The film's own edges are its last filled and first empty levels, wherever in the film they lie. The crystal's edges are those of the bulk, placed by the mean potential at the middle layers' cations, so they leave out surface states and confinement.", "the_film's_own_edges": {"r²SCAN+rVV10": {"top": {"ionisation_energy": 7.49, "electron_affinity": 6.19}, "bottom": {"ionisation_energy": 7.49, "electron_affinity": 6.19}, "gap": 1.29}, "one-shot HSE06": {"top": {"ionisation_energy": 8.34, "electron_affinity": 6.05}, "bottom": {"ionisation_energy": 8.34, "electron_affinity": 6.05}, "gap": 2.3}, "HSE06": {"top": {"ionisation_energy": 8.28, "electron_affinity": 5.98}, "bottom": {"ionisation_energy": 8.28, "electron_affinity": 5.98}, "gap": 2.3}}, "the_crystal's_edges": {"r²SCAN+rVV10": {"top": {"ionisation_energy": 7.92, "electron_affinity": 6.14}, "bottom": {"ionisation_energy": 7.92, "electron_affinity": 6.14}, "gap": 1.78}, "one-shot HSE06": {"top": {"ionisation_energy": 8.79, "electron_affinity": 5.92}, "bottom": {"ionisation_energy": 8.79, "electron_affinity": 5.92}, "gap": 2.87}, "HSE06": {"top": {"ionisation_energy": 8.75, "electron_affinity": 5.87}, "bottom": {"ionisation_energy": 8.75, "electron_affinity": 5.87}, "gap": 2.88}}}, "r²SCAN+rVV10_structure": {"about": "Coordinations are Hoppe's effective ones, with their weighted bond lengths. An anion's charge is Bader's, with its hydrogens'. A face's anions are those down to 1.2 Å under its outer layer of cations.", "space_group_within_0.05_A": "P2_1/c", "its_cut_leaves_two_like_faces": true, "the_crystal": {"coordination": 6.0, "bond_A": 2.061, "bader_charge_e": 2.6, "anions": ["4 O on 3 cations at 2.06 Å, -1.30 e"]}, "layers_of_cations_from_the_top": {"coordination": [4.8, 5.9, 4.8], "bond_A": [2.043, 2.06, 2.043], "bader_charge_e": [2.47, 2.59, 2.47]}, "spacings_between_them_A": [2.62, 2.62], "their_changes_from_the_crystal's_percent": [-1.3, -1.3], "each_face's_anions_and_any_foreign_ones_inside": {"top": ["2 O on 2 cations at 1.99 Å, -1.20 e", "2 O on 3 cations at 2.13 Å, -1.26 e"], "bottom": ["2 O on 2 cations at 1.99 Å, -1.20 e", "2 O on 3 cations at 2.13 Å, -1.26 e"]}, "cell_A": [[4.748, 0.0, 0.0], [0.0, 5.726, 0.0], [0.0, 0.0, 20.9]], "fractional_positions": {"O": "0.1801 0.4853 0.6661; 0.3187 0.9853 0.6660; 0.8142 0.8975 0.5923; 0.6844 0.3975 0.5923; 0.1866 0.1708 0.5348; 0.3119 0.6708 0.5348; 0.6865 0.0786 0.4652; 0.8118 0.5786 0.4652; 0.3140 0.3519 0.4077; 0.1841 0.8519 0.4077; 0.6796 0.7640 0.3340; 0.8182 0.2641 0.3339", "Sn": "0.0344 0.1989 0.6254; 0.4644 0.6989 0.6254; 0.9992 0.8747 0.5000; 0.4992 0.3747 0.5000; 0.5340 0.0506 0.3746; 0.9640 0.5505 0.3746"}}, "run_times": ["a search of the faces with the learned potential PET-MAD, 2 runs (18 atoms): 86 to 131 s each on 16 vCPUs (AMD EPYC, Intel Xeon).", "relaxations with the learned potential PET-MAD (18 atoms): 29 s on 8 vCPUs (AMD EPYC).", "a film's PBEsol single point in Quantum ESPRESSO (18 atoms): 88 s on 16 vCPUs (AMD EPYC).", "a crystal's PBEsol single point in Quantum ESPRESSO (6 atoms): 37 s on 8 vCPUs (AMD EPYC)."]}